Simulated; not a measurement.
{"material": "AuSn with Bi on 1 of 10 Sn sites", "family": "alloyed compounds of solder joints and wire bonds", "design": {"compound": "AuSn", "pad_additive": "none", "pad_percent": 20, "solder_additive": "Bi", "solder_percent": 10}, "formula": "Au10Sn9Bi", "started_from": "a measured structure of the plain compound (Zeitschrift für Physikalische Chemie, Abteilung B: Chemie der Elementarprozesse, Aufbau der Materie 14, 91, 1931; Crystallography Open Database 1510301)", "space_group_of_that_start": "P6_3/mmc", "method": "r²SCAN, at 0 K, with the cell and atoms relaxed and without spin–orbit coupling", "check_against_measurements": {"summary": "For plain compounds the change of volume passed its check against diffraction, where differences between two missed by 1.6 percentage points (root mean square, 106 crystals), or 2.1 for those of Fe and Co (19). So did an additive's effect on it in alloys without Fe or Co, missing by 0.8 in 10 series. The heat was compared with calorimetry on 52 crystals, and on 11 additions, whose effects it missed by 3.7 kJ for each mole of atoms, against a bar of 2.5, and the energy above rivals is unchecked.", "properties": {"change of volume": {"bar": "missed, with an error in an additive's effect of 1.01 percentage points in alloys with Fe or Co, the only ones that missed, against a bar of 1 and 1.7 for predicting no change", "least_change_taken_as_resolved": "2.2 percentage points"}, "heat of reaction": {"bar": "missed, with an error in a change of 11 kJ for each mole of atoms, against a bar of 8 and 27 for predicting no change", "least_change_taken_as_resolved": "11.1 kJ/mol of atoms"}}}, "warnings": "The compound is in the lowest of the ordered structures that were tried, which isn't always the one that is known, and it may form only when hot or under pressure. Most measured compounds of Cu, Ni, Fe and Co give out more heat than is calculated, so a positive heat needn't mean that one doesn't form. The rivals are the elements and a list of binary compounds, calculated in the same way, with no solid solutions or ternary compounds. Phonons aren't tested.", "volume_change_on_forming_from_the_solid_elements_percent": 1.28, "heat_of_formation_kJ_per_mole_of_atoms": -16.75, "energy_above_its_rivals_kJ_per_mole_of_atoms": -0.01, "rivals_lowest_mixture_by_shares_of_the_atoms": {"Au": 0.05, "Bi": 0.05, "AuSn": 0.9}, "largest_move_of_an_atom_on_relaxing_angstrom": 0.11, "largest_strain_of_the_cells_shape_percent": 0.3, "passes_the_test_of_stability": true, "test_of_stability": "On relaxing, no atom moves by over 0.6 Å and the cell's shape strains by at most 12%. The crystal also lies at most 5 kJ for each mole of atoms above its rivals, or, if the compound without additives already lies above its own rivals, at most 5 kJ more than that.", "volume_cubic_angstrom_per_atom": 23.309, "density_g_per_cm3": 11.566, "structure_before_relaxing": {"cell_angstrom": [[8.6307, -3.7934, 0.0], [8.6307, 3.7934, 0.0], [-0.2939, 0.0, 7.1006]], "symbols": ["Au", "Au", "Bi", "Sn", "Au", "Au", "Sn", "Sn", "Au", "Au", "Sn", "Sn", "Au", "Au", "Sn", "Sn", "Au", "Au", "Sn", "Sn"], "fractional_positions": [[0.7, 0.4, 0.35], [0.8, 0.5, 0.05], [0.48333, 0.51667, 0.0], [0.91667, 0.28333, 0.7], [0.1, 0.8, 0.15], [0.2, 0.9, 0.85], [0.88333, 0.91667, 0.8], [0.31667, 0.68333, 0.5], [0.3, 0.0, 0.55], [0.4, 0.1, 0.25], [0.08333, 0.11667, 0.2], [0.51667, 0.88333, 0.9], [0.5, 0.2, 0.95], [0.6, 0.3, 0.65], [0.28333, 0.31667, 0.6], [0.71667, 0.08333, 0.3], [0.9, 0.6, 0.75], [-0.0, 0.7, 0.45], [0.68333, 0.71667, 0.4], [0.11667, 0.48333, 0.1]]}, "structure_after_relaxing": {"cell_angstrom": [[8.6562, -3.7869, 0.0088], [8.6562, 3.7869, 0.0088], [-0.2867, 0.0, 7.1105]], "symbols": ["Au", "Au", "Bi", "Sn", "Au", "Au", "Sn", "Sn", "Au", "Au", "Sn", "Sn", "Au", "Au", "Sn", "Sn", "Au", "Au", "Sn", "Sn"], "fractional_positions": [[0.70755, 0.40063, 0.36015], [0.81058, 0.49892, 0.05742], [0.48557, 0.51443, -0.0], [0.91409, 0.28734, 0.70447], [0.0885, 0.81147, 0.15129], [0.18853, 0.9115, 0.84871], [0.88348, 0.91546, 0.79712], [0.31625, 0.68375, 0.5], [0.30216, -0.00288, 0.55022], [0.39913, 0.09975, 0.25002], [0.08454, 0.11652, 0.20288], [0.51557, 0.87927, 0.90118], [0.50108, 0.18942, 0.94258], [0.59937, 0.29245, 0.63985], [0.28163, 0.31458, 0.59833], [0.71266, 0.08591, 0.29553], [0.90025, 0.60087, 0.74998], [0.00288, 0.69784, 0.44978], [0.68542, 0.71837, 0.40167], [0.12073, 0.48443, 0.09882]]}, "additives_sites": "One ordered arrangement, the lowest that the learned potential PET-MAD found on relaxing candidates. It also gave the starting volume.", "unused_percentage": "Where the design's additive is \"none\", nothing is added, and the percentage beside it has no effect.", "run_times": ["search of arrangements with the learned potential PET-MAD (20 atoms): 12 s on 16 vCPUs (Intel Xeon).", "r²SCAN relaxation of the cell, 2 runs (20 atoms): 616 to 1,258 s each on 16 vCPUs (Intel Xeon).", "r²SCAN bands in the DFT code (20 atoms): 147 s on 16 vCPUs (Intel Xeon)."]}